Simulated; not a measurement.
{"formula": "ZnMo2O4", "space_group": "Fd-3m", "property": "pair of antisites", "of": {"defect": "Mo and Zn on each other's sites", "charge": 0}, "method": {"name": "r²SCAN+U (U = 2.7 eV on Mo) supercell, relaxed in a fixed cell", "program": "dft", "known_error": "It wasn't checked against measurement; in our tests larger cells changed it by up to 0.52 eV, and may change it by more where the two atoms aren't neighbours or leave their sites."}, "notes": ["Two nearby atoms of unlike elements, from among Mo and Zn, were exchanged in an antiferromagnetic supercell of 112 atoms that repeats every 12.3 Å, and all atoms were relaxed in the fixed cell.", "Only the neutral defect was calculated, though in a crystal with a gap a charged one may cost less.", "The remaining notes are on the crystal's structure and ground state.", "The gap in r²SCAN+U may be too narrow, but a U on Mo or W can also open a gap in a crystal that is really a metal.", "r²SCAN+U can choose the wrong magnetic order, or give one to a crystal that really has none."], "caution": "Some of these results are doubtful; see the notes after them.", "values": {"energy_to_exchange_two_nearby_atoms_eV": 2.24}, "structure": {"origin_choice": 2, "cell": {"a": 8.763}, "sites": [["Zn", "8a", 0.125, 0.125, 0.125], ["Mo", "16d", 0.5, 0.5, 0.5], ["O", "32e", 0.2558, 0.2558, 0.2558]], "relaxed_in": "r²SCAN+U (U = 2.7 eV on Mo)", "starting_structure": "a calculated one from the Materials Project"}, "ground_state": {"method": "r²SCAN+U", "program": "dft", "energy_above_hull_meV_per_atom": 0, "magnetic_order": "antiferromagnetic"}, "notes_on_the_results": {"notes": ["The cheapest pair is Mo–Zn (3.59 Å), whose exchange takes 2.24 eV.", "The mean distance to the atoms that were nearest to each site goes from 2.14 to 2.12 Å with Zn on Mo's site (6 O) and from 1.99 to 2.05 Å with Mo on Zn's site (4 O).", "The exchanged atoms' moments: Mo +1.6 μB, against +1.7 on its own site. Each is counted in a sphere whose size follows the atom's shortest bond, so part of a change can come from that. The crystal's gap in r²SCAN+U is 2.44 eV, and the swap leaves 1.0 empty states in it, about 2.0 eV above the valence band. Further empty levels lie down to about 0.2 eV under the conduction band.", "With a U, electrons can settle in several states. Those beside the swap weren't fully searched, and no start moved an electron between atoms, so a lower state may have been missed.", "A learned potential (PET-OMat) gave DFT its first guesses, and found no other low minimum by pushing the atoms around this pair, leaving aside any in which it goes back. Also relaxed: another Mo–Zn (3.59 Å), at the same energy; a third Mo–Zn (3.59 Å), at the same energy; Mo–Zn (3.65 Å), 0.08 eV higher; another Mo–Zn (3.65 Å), 0.08 eV higher; a third Mo–Zn (3.65 Å), 0.08 eV higher.", "The remaining notes are on the crystal's structure and ground state.", "The crystal's relaxation began in space group R-3m with 14 atoms in the primitive cell, and ended within 0.03 Å of the higher symmetry of space group Fd-3m.", "In its magnetic order, a distortion strains the crystal by up to 0.9% and shifts atoms by up to 0.04 Å, which is averaged out in the structure that is given.", "A U works against bonds between atoms of Mo or W, and favours moments in their place. In this crystal, atoms of Mo or W have moments, and their polyhedra share edges or faces. Not all such neighbours really bond. But if these do, their moments, their couplings and the gap may be false, and a form with shorter bonds may be more stable. An oxide may also seem much more stable than it is: of 36 with such moments, the U lowered the energy above the hull in 28, and by over 100 meV per atom in 11."]}, "run_times": {"this_property": ["The learned potential PET-OMat, relaxations of a supercell with an antisite pair (112 atoms, 6 defect positions): 77 s on 16 vCPUs (Intel Xeon).", "r²SCAN+U relaxation in a fixed cell, 7 runs (112 atoms, 6 k-points, spin-polarised): from 66 s (6 steps) to 11 min (7 steps) on 16 vCPUs, summing to 31 min.", "r²SCAN+U single point, 12 runs (112 atoms, spin-polarised): from 89 s to 3.8 min (both of those: 16 k-points) on 16 vCPUs, summing to 28 min.", "r²SCAN+U single point, 2 runs (28 atoms, spin-polarised): 22 s (24 k-points) and 54 s (64 k-points) on 4 vCPUs (AMD EPYC).", "Together these used 16 vCPU-hours.", "Its runs, timed or not, include those on the perfect crystal."]}}